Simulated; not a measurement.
{"formula": "C22H22N2O6", "space_group": "P-1", "property": "Bader charges", "method": {"name": "r²SCAN+rVV10, with Bader's analysis of the density", "program": "our DFT code", "known_error": "In our tests on over 100 crystals, our DFT code's and VASP's mean charges of an element differed by 0.01 e in the median, and by about 0.3 e at most, in perchlorates, where our DFT code's match a calculation with all the electrons."}, "notes": ["Sites are numbered by element in the order of the structure's list, and are given only where an element's atoms differ by 0.05 e or more.", "A Bader charge is not an oxidation state: in a salt it's usually smaller, and in an alloy it also counts how the atoms share the space.", "Our own script averages the atoms' charges, and gives any maximum of the density on a bond between two like atoms of a non-metal or metalloid to those atoms.", "The remaining notes are on the crystal's structure and ground state.", "In a crystal of molecules, the gap in r²SCAN+rVV10 was typically 35 to 45% narrower than by G₀W₀ in our tests."], "structure": {"cell": {"a": 6.95, "b": 7.599, "c": 9.012, "alpha": 94.22, "beta": 97.38, "gamma": 99.59}, "sites": [["C", "2i", 0.0266, 0.3154, 0.4223], ["C", "2i", 0.0574, 0.6261, 0.3227], ["C", "2i", 0.0791, 0.5493, 0.6758], ["C", "2i", 0.085, 0.7453, 0.4525], ["C", "2i", 0.1584, 0.67, 0.2036], ["C", "2i", 0.2119, 0.9087, 0.4624], ["C", "2i", 0.2221, 0.0974, 0.8776], ["C", "2i", 0.2606, 0.5145, 0.6093], ["C", "2i", 0.2861, 0.8338, 0.214], ["C", "2i", 0.2786, 0.2006, 0.0296], ["C", "2i", 0.3127, 0.9528, 0.3426], ["H", "2i", 0.0369, 0.2026, 0.344], ["H", "2i", 0.0634, 0.0547, 0.8537], ["H", "2i", 0.1249, 0.6163, 0.7891], ["H", "2i", 0.1384, 0.5764, 0.1039], ["H", "2i", 0.2319, 1.0012, 0.563], ["H", "2i", 0.2734, 0.1835, 0.7934], ["H", "2i", 0.2969, -0.018, 0.8729], ["H", "2i", 0.3638, 0.8671, 0.1204], ["H", "2i", 0.3414, 0.3887, 0.4283], ["H", "2i", 0.4117, 0.0805, 0.3499], ["H", "2i", 0.4939, 0.6952, 0.8267], ["O", "2i", 0.1631, 0.2489, 0.1076], ["O", "2i", 0.4305, 0.593, 0.6627], ["O", "2i", 0.4734, 0.2355, 0.0712], ["N", "2i", 0.227, 0.3955, 0.4886]], "relaxed_in": "r²SCAN+rVV10", "starting_structure": "a measured one from the Crystallography Open Database"}, "values": {"mean_charges_e": {"C": 0.3, "H": 0.16, "O": -1.25, "N": -1.31}, "charges_of_unlike_sites_e": {"C1": 0.38, "C2": -0.03, "C3": 0.0, "C4": -0.05, "C5": -0.01, "C6": -0.04, "C7": -0.05, "C8": 1.51, "C9": -0.04, "C10": 1.66, "C11": -0.04, "H1": 0.1, "H2": 0.07, "H3": 0.07, "H4": 0.07, "H5": 0.05, "H6": 0.04, "H7": 0.06, "H8": 0.08, "H9": 0.51, "H10": 0.06, "H11": 0.65}, "mean_basin_volumes_Å3": {"C": 8.9, "H": 5.5, "O": 17.6, "N": 13.2}}, "ground_state": {"method": "r²SCAN+rVV10", "program": "our DFT code", "energy_above_hull_meV_per_atom": 155, "magnetic_order": "none"}, "notes_on_the_results": {"notes": ["The basins leave out 3% of the cell, where the density is under 0.001 electrons per bohr³.", "The remaining notes are on the crystal's structure and ground state.", "Its volume ends 9% smaller than in the measured structure from which it began. The calculation leaves out thermal and zero-point expansion."]}, "run_times": {"this_property": ["Our DFT code, r²SCAN+rVV10 single point with Bader charges (52 atoms, 80 k-points): 16 s on 16 vCPUs (AMD EPYC)."]}}